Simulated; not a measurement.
{"formula": "VCr7", "space_group": "I4/mmm", "property": "magnetic ground state among collinear orders", "method": {"name": "r²SCAN", "program": "dft", "known_error": "On metals of V to Ni other than oxides and halides in our tests, it told rightly whether a magnet has a net moment or is an antiferromagnet in 82 of 96, made strong magnets' net moments 14% too large on average, and gave moments to 13 of 22 that have no magnetic order. Its competing phases and elements may have used any of our builds. Put on one zero, their energies agreed within 0.13 meV per atom in nine of ten, but about one magnetic run in fifty ended in another state."}, "notes": ["The moments are spins alone, and a site's is that within a sphere whose radius is about 0.4 of its atom's shortest bond.", "A label such as Cr1 counts that element's sites, in the structure's order.", "Moments that are too large can reverse the polarisation's sign, as they do in iron.", "r²SCAN puts the magnetic metals Cr, Fe and Co too low in energy beside many of their compounds, so one that has been made can seem unstable, most of all where that element is among its competing phases.", "In our tests r²SCAN made most magnetic metals' net moments too large, a few by over half. A weak moment can be several times too large, and even a large one may not be real."], "caution": "Some of these results are doubtful; see the notes after them.", "values": {"magnetic_order": "ferrimagnetic", "kind_of_order_is_decided_in_this_method": true, "net_moment_μB_per_formula_unit": 0.18, "magnetisation_T": 0.02, "site_moments_μB": {"V": -1.65, "Cr1": -2.48, "Cr2": -2.45, "Cr3": 2.34}, "spin_polarisation_at_fermi_level_percent": -43, "list_of_orders": [{"order": "the ground state's order (spins opposed in all of the Cr2–Cr3 pairs at 2.56 Å)", "energy_meV_per_magnetic_atom": -302}, {"order": "spins opposed in half of the Cr2–Cr3 pairs at 2.56 Å", "energy_meV_per_magnetic_atom": -72}, {"order": "no moments", "energy_meV_per_magnetic_atom": 0}]}, "structure": {"cell": {"a": 4.181, "c": 11.846}, "sites": [["V", "2a", 0, 0, 0], ["Cr", "2b", 0, 0, 0.5], ["Cr", "4e", 0, 0, 0.2506], ["Cr", "8g", 0, 0.5, 0.1251]], "relaxed_in": "r²SCAN", "starting_structure": "a calculated one from the Alexandria database"}, "ground_state": {"method": "r²SCAN", "program": "dft", "energy_above_hull_meV_per_atom": 12}, "notes_on_the_results": {"notes": ["By their coarse meshes of k-points, the list's energies can be several meV off.", "The polarisation is averaged over about 0.1 eV, and is negative since it favours the minority spin.", "Spins are opposed in all of the Cr2–Cr3 pairs at 2.56 Å and in all of the Cr1–Cr3 pairs at 2.56 Å.", "This is the lowest state found from 61 collinear starts. The list's distances and energies, per V or Cr atom, are from rougher runs with fewer k-points, on one structure close to the final one. With the two compared states relaxed and with the full k-points, this state lies 179 meV per V or Cr atom below the state without moments."]}}